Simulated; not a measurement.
{"step": "CHOH* → CH* + OH*", "face": "Ru(0001)", "about": "Part of a network of reactions for the thermal atomic layer deposition of Ru on itself. The slab was cut from the crystal at rev-vdW-DF2's lattice (a = 2.711, c = 4.276 Å), and is 6.4 Å thick, with its lowest 50% of atoms held. In rev-vdW-DF2's tests of this slab with Cl, CO and an adatom, a finer k-mesh than the energies' moved an energy of adsorption by up to 0.01 eV (0.5%), a wider cell (where the site was the same) by 0.01 eV (0.6%), and more held layers by 0.07 eV (3.3%), where the percentages are of those energies' mean size.", "method": "Plane-wave PAW DFT in our DFT code. rev-vdW-DF2 made the structures and vibrations, from starts that learned potentials proposed, and r²SCAN+rVV10, optB88-vdW and RPBE are single points on those structures. optB88-vdW is close kin to rev-vdW-DF2, so their agreement shows little, and RPBE has no dispersion, so it binds large fragments too weakly. A star marks what is adsorbed. Each fragment is alone in its cell on a clean face, where a film that grows is crowded and rough. Energies are electronic, with no zero-point energy unless they say so. The slab is Ru64, with its lowest 32 atoms held, in a cell of 1.02 nm² by 22.5 Å, with a dipole correction. Its k-mesh is 2×2 shifted for structures and 3×3 shifted for energies, which are extrapolated from a Gaussian smearing of 0.2 eV. Each energy had a search for lower electronic states. rev-vdW-DF2's also tested for a magnet, and the other methods have spin only where it found one. Wavenumbers are with the slab held still, so by the reduced mass the stretch of a bond to one of its atoms is too low, by up to about half where that atom is much the lighter. Reactants and products are each at their lowest found, and apart, from runs that aren't among those timed here. Atoms count as bonded within 1.22 times the sum of their covalent radii plus 0.1 Å, and hollows of different stacking aren't told apart.", "search": "The learned potential PET-MAD began 18 scans and 40 guesses with the bonds half made, and refined the lowest, which it also tried at 24 other places. Another learned potential climbed from 32 copies of the lowest tops. DFT tried 3 of the lowest paths, and a lower one may exist. Moves between sites and conformers are taken to be faster than the step. One calculator jumped between all these structures, which is the likely cause of any warning on its trajectory's energy.", "known_errors": ["Against 15 barriers of small molecules on Ru, Rh, Ir and NiAl, derived from measurements (three are those of functionals that match molecular beams, one of them RPBE), the mean absolute error was 0.41 eV (46% of the mean size) in rev-vdW-DF2, 0.50 (55%) in r²SCAN+rVV10, 0.35 (39%) in optB88-vdW and 0.16 (18%) in RPBE. On average rev-vdW-DF2 put the 7 from the gas 0.56 eV (77%) too low, the 5 splittings on the surface 0.29 eV (31%) too low and the 3 recombinations 0.28 eV (22%) too high. In rev-vdW-DF2, 29 differences between them of over 0.2 eV (0.87 on average) were 58% off, and 86% had the right sign. So rev-vdW-DF2 missed our pass mark (0.2 eV and 25%, with differences under 50% off and 85% right in sign). RPBE met it. Trends between faces are barely tested. No measured case had a halogen, a precursor or a large ligand, or was on Mo or a silicide.", "A random 162 steps were searched again on PET-MAD alone, about three times as hard and from another seed. In rev-vdW-DF2 its top was over 0.1 eV lower (about 14% of a typical barrier) in 24, and that much higher in 11. Only 10 of the lower ones were converged saddles that lead to the products, and those were at most 0.5 eV lower.", "As a test of the program alone, VASP made r²SCAN+rVV10 single points on the same structures for 1099 steps of smaller fragments without spin. Its barriers differed from our DFT code's by a mean 0.004 eV (0.6% of their mean size), and by at most 0.03."], "outcome": "The top is a saddle that was converged on DFT's forces, with a negative curvature along its mode. DFT relaxations from its two sides gave the structures before and after it. Those could stop at 0.05 eV/Å, so either may be a shelf and no true minimum.", "top_above_the_reactants_eV": {"rev-vdW-DF2": 0.36, "r²SCAN+rVV10": 0.38, "optB88-vdW": 0.33, "RPBE": 0.34, "range": "0.05 eV, 14% of their mean size (0.05 eV without RPBE)"}, "reaction_energy_eV": {"rev-vdW-DF2": -1.23, "r²SCAN+rVV10": -1.39, "optB88-vdW": -1.22, "RPBE": -1.09, "range": "0.30 eV, 24% of their mean size (0.17 eV without RPBE)", "signs": "agree"}, "rates": {"about": "By transition-state theory, at kT/h over the highest in free energy of the top and the two sides, with no tunnelling, diffusion or count of equivalent paths. Where two fragments meet, a constant is per site, and is to be multiplied by both coverages. The adsorbate's atoms vibrate harmonically on a rigid slab, with imaginary modes and those under 50 cm⁻¹ raised to that, which understates the entropy of what is loosely bound.", "°C": [200, 300, 400], "forward": {"rev-vdW-DF2_zero_point_change_to_the_top_eV": -0.07, "rev-vdW-DF2_prefactor_over_the_top_at_300_°C_per_s": "1.7e+13", "log10_rate_constant_per_s": {"rev-vdW-DF2": [10.1, 10.7, 11.1], "r²SCAN+rVV10": [9.8, 10.5, 11.0], "optB88-vdW": [10.4, 10.9, 11.3], "RPBE": [10.3, 10.8, 11.3], "range": [0.6, 0.4, 0.3], "range_without_RPBE": [0.6, 0.4, 0.3]}}, "backward": {"rev-vdW-DF2_zero_point_change_to_the_top_eV": 0.0, "rev-vdW-DF2_prefactor_over_the_top_at_300_°C_per_s": "1.2e+13", "log10_rate_constant_per_s": {"rev-vdW-DF2": [-4.0, -1.0, 1.1], "r²SCAN+rVV10": [-5.8, -2.5, -0.2], "optB88-vdW": [-3.5, -0.6, 1.4], "RPBE": [-2.3, 0.4, 2.3], "range": [3.5, 2.9, 2.5], "range_without_RPBE": [2.3, 1.9, 1.6]}}}, "in_rev-vdW-DF2": {"apart": {"CHOH*": "C to 2 Ru; O to 1 Ru", "CH*": "C to 3 Ru", "OH*": "O to 3 Ru"}, "along_the_path": {"before": {"eV_against_the_top_on_the_structures_mesh": -0.36, "parting_C1–O3_Å": 1.47, "bonded": "C to 2 Ru; O to 1 Ru"}, "top": {"eV_against_the_top_on_the_structures_mesh": 0.0, "parting_C1–O3_Å": 1.99, "bonded": "C to 2 Ru; O to 1 Ru"}, "after": {"eV_against_the_top_on_the_structures_mesh": -1.45, "parting_C1–O3_Å": 3.02, "bonded": "C to 3 Ru; O to 2 Ru"}}, "at_the_top": {"bonds_to_the_slab_Å": {"C1–Ru(s)": [1.98, 1.99], "O3–Ru(s)": [2.06]}, "own_bonds_Å": {"C1–H2": 1.1, "O3–H4": 0.98}, "bader_charge_e": -0.64, "bader_charges_e": {"C1": -0.33, "H2": 0.1, "O3": -0.94, "H4": 0.53}, "work_function_eV": {"clean": 5.3, "with_it": 5.08}, "d_band_centre_of_the_bonded_atoms_when_clean_eV": -1.46, "largest_move_of_a_slab_atom_Å": 0.11, "wavenumbers_cm-1": "366i 112 132 421 428 549 619 634 718 895 3022 3577", "structure_Å": "C1 0.00 0.00 1.49; H2 0.25 0.18 2.55; O3 -1.68 -0.89 2.06; H4 -1.38 -1.74 2.44; Ru(s) 0.84 -1.13 0.09; Ru(s) -0.56 1.29 0.09; Ru(s) -1.95 -1.13 0.03"}}, "run_times": ["a search for a fragment's poses with the learned potential PET-MAD (68 atoms): 105 s on 16 vCPUs (AMD EPYC).", "a search for a step's saddles with the learned potential PET-MAD (68 atoms): 602 s on 16 vCPUs (AMD EPYC).", "rev-vdW-DF2 search for a saddle and its ends in our DFT code, with the learned potential PET-MAD choosing the steps, 2 runs (68 atoms): 247 to 567 s each on 16 vCPUs (AMD EPYC).", "rev-vdW-DF2 relaxation of a slab in our DFT code (64 atoms): 29 s on 16 vCPUs (AMD EPYC).", "rev-vdW-DF2 single point on a slab in our DFT code, with a search for lower electronic states, 3 runs (64 to 68 atoms): 16 to 310 s each on 16 vCPUs (AMD EPYC).", "r²SCAN+rVV10 single point on a slab in our DFT code, with a search for lower electronic states, 2 runs (64 to 68 atoms): 122 to 130 s each on 16 vCPUs (AMD EPYC).", "optB88-vdW single point on a slab in our DFT code, with a search for lower electronic states, 2 runs (64 to 68 atoms): 32 to 45 s each on 16 vCPUs (AMD EPYC).", "RPBE single point on a slab in our DFT code, with a search for lower electronic states, 2 runs (64 to 68 atoms): 24 to 38 s each on 16 vCPUs (AMD EPYC).", "searches for saddles and their ends with a learned potential, and not DFT (68 atoms): 16 s on one shared H100.", "rev-vdW-DF2 force constants of an adsorbate by finite differences in our DFT code (68 atoms): 255 s on 16 vCPUs (AMD EPYC)."]}